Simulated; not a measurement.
{"formula": "C10H10N4O2", "space_group": "P-1", "property": "spin–orbit splittings at the band edges", "method": {"name": "r²SCAN with spin–orbit coupling", "program": "dft", "known_error": "In our tests on 11 semiconductors with no atom heavier than tellurium, r²SCAN's split-off energies were typically 5% under the measured ones (in Carrier and Wei, arXiv:cond-mat/0403409), while its gaps are usually too narrow, and its spin splittings have had only one test against measurement (Sakano et al., arXiv:1205.3005)."}, "notes": ["The bands, and so the gap, were made self-consistent with spin–orbit coupling, with no atom moved.", "The crystal has an inversion, which with time reversal keeps every level twofold, so no band's spins are split.", "Coordinates of k are in the reciprocal axes of the conventional cell.", "The remaining notes are on the crystal's structure and ground state.", "In a crystal of molecules, the gap in r²SCAN+rVV10 was typically 35 to 45% narrower than by G₀W₀ in our tests."], "structure": {"cell": {"a": 6.979, "b": 8.459, "c": 8.747, "alpha": 96.4, "beta": 108.3, "gamma": 99.73}, "sites": [["C", "2i", 0.0101, 0.185, 0.2991], ["C", "2i", 0.1142, 0.7799, 0.8526], ["C", "2i", 0.2282, 0.9175, 0.9815], ["C", "2i", 0.3392, 0.1664, 0.1059], ["C", "2i", 0.3808, 0.3357, 0.1519], ["C", "2i", 0.3838, 0.6958, 0.5869], ["C", "2i", 0.4228, 0.7692, 0.1963], ["C", "2i", 0.4231, 0.8639, 0.6303], ["C", "2i", 0.4358, 0.0693, 0.2145], ["C", "2i", 0.48, 0.5978, 0.6931], ["H", "2i", 0.0344, 0.4109, 0.7522], ["H", "2i", 0.0573, 0.1952, 0.6297], ["H", "2i", 0.0866, 0.1629, 0.8086], ["H", "2i", 0.2743, 0.6372, 0.4681], ["H", "2i", 0.2891, 0.687, 0.2035], ["H", "2i", 0.3056, 0.4106, 0.069], ["H", "2i", 0.3452, 0.9371, 0.5469], ["H", "2i", 0.4415, 0.4673, 0.651], ["H", "2i", 0.4902, 0.7054, 0.1181], ["H", "2i", 0.4633, 0.1889, 0.6817], ["O", "2i", 0.0077, 0.5236, 0.7345], ["O", "2i", 0.0232, 0.2284, 0.7263], ["N", "2i", 0.109, 0.1621, 0.4245], ["N", "2i", 0.1259, 0.6305, 0.8694], ["N", "2i", 0.2112, 0.0684, 0.9618], ["N", "2i", 0.3621, 0.9108, 0.1317]], "relaxed_in": "r²SCAN+rVV10", "starting_structure": "a measured one from the Crystallography Open Database"}, "values": {"r²SCAN_gap_without_the_coupling_eV": 2.48, "r²SCAN_gap_with_the_coupling_eV": 2.48, "valence_top_at": "near k = (−0.46, 0.17, 0.38)", "conduction_bottom_at": "near k = (−0.12, 0.37, 0.25)", "valence_spin_splitting_meV": 0, "valence_spin_splitting_coefficient_α_eV_Å": 0, "conduction_spin_splitting_meV": 0, "conduction_spin_splitting_coefficient_α_eV_Å": 0}, "ground_state": {"method": "r²SCAN+rVV10", "program": "dft", "energy_above_hull_meV_per_atom": 278, "magnetic_order": "none"}, "notes_on_the_results": {"notes": ["Without the coupling, neither edge is a threefold level that lies clear of the other bands, so no split-off energy is given.", "The remaining notes are on the crystal's structure and ground state.", "Its volume ends 6% smaller than in the measured structure from which it began. The calculation leaves out thermal and zero-point expansion."]}, "run_times": {"this_property": ["r²SCAN single point, 2 runs (52 atoms): 10 s (24 k-points) and 24 s (96 k-points) on 16 vCPUs (Intel Xeon).", "r²SCAN single point with band energies, 3 runs (52 atoms, 24 k-points): from 9 s (bands at 15 k-points) to 21 s (bands at 86 k-points) on 16 vCPUs (Intel Xeon), summing to 48 s.", "r²SCAN+SOC single point with band energies (52 atoms, 24 k-points, with a search for the band edges over many further k-points): 28 s on 16 vCPUs (Intel Xeon).", "Together these used 29 vCPU-minutes."]}}